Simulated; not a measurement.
{"formula": "V4AuSiC2", "space_group": "P-6m2", "property": "Bader charges", "method": {"name": "r²SCAN, with Bader's analysis of the density", "program": "our DFT code", "known_error": "In our tests on over 100 crystals, our DFT code's and VASP's mean charges of an element differed by 0.01 e in the median, and by about 0.3 e at most, in perchlorates, where our DFT code's match a calculation with all the electrons."}, "notes": ["Sites are numbered by element in the order of the structure's list, and are given only where an element's atoms differ by 0.05 e or more.", "A Bader charge is not an oxidation state: in a salt it's usually smaller, and in an alloy it also counts how the atoms share the space.", "Our own script averages the atoms' charges, and gives any maximum of the density on a bond between two like atoms of a non-metal or metalloid to those atoms.", "Electrons between the atoms, as in an electride, count as an atom's unless the density has a maximum there.", "The values leave out spin–orbit coupling."], "values": {"mean_charges_e": {"V": 1.3, "Au": -0.85, "Si": -0.79, "C": -1.78}, "charges_of_unlike_sites_e": {"V1": 1.25, "V2": 1.36}, "mean_basin_volumes_Å3": {"V": 8.9, "Au": 20.8, "Si": 17.1, "C": 10.5}}, "structure": {"cell": {"a": 2.946, "c": 12.585}, "sites": [["V", "2g", 0, 0, 0.3493], ["V", "2h", "1/3", "2/3", 0.1781], ["Au", "1a", 0, 0, 0], ["Si", "1d", "1/3", "2/3", 0.5], ["C", "2i", "2/3", "1/3", 0.2607]], "relaxed_in": "r²SCAN", "starting_structure": "a calculated one from the Open Quantum Materials Database"}, "ground_state": {"method": "r²SCAN", "program": "our DFT code", "energy_above_hull_meV_per_atom": 83, "magnetic_order": "none"}, "run_times": {"this_property": ["Our DFT code, r²SCAN single point with Bader charges (8 atoms, 1,156 k-points): 19 s on 4 vCPUs (AMD EPYC)."]}}